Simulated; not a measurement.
{"series": "XPS lines: H in place of O at the interface, for orthorhombic Hf₀.₅Zr₀.₅O₂ between electrodes, by the electrode", "what_changes": "the electrode. The atom with the hole differs too, as each member says", "about": "These values are gathered from the members' own records, and the series may have further members that aren't given here. A pair of members is compared in the methods that have both. The methods disagree on it if two put it in opposite orders, each by more than any stated margin, and it's otherwise too close to tell if one is within that margin. Signs are counted likewise. A percentage is null where the mean size is within the margin. Agreement between methods doesn't show that they're right.", "quantities": [{"quantity": "the change that the defect makes in an atom's Ti 2p binding energy, in eV", "methods_and_checks": ["XPS binding energies by ΔSCF in VASP 6.6.1, with plane waves to 420 eV and PAW potentials, in the meta-GGA r²SCAN, the meta-GGA LAK and the GGA PBEsol, each self-consistent. A binding energy is the total energy with one core electron taken from one atom, less the ground state's, with the atoms held. The valence electrons relax about the hole. The hole is spherical and has no spin, and the other core electrons are frozen, so there are no multiplets, spin–orbit splittings, satellites or widths. The structures were relaxed beforehand in our DFT code's r²SCAN. The runs have the one k-point (¼, ¼, 0), 0.2 eV of Gaussian smearing and no spin. The electron goes to the Fermi level, so the cell stays neutral. The hole's periodic images are removed by this study's own model of a Gaussian charge between grounded plates, with the oxide's calculated optical permittivity. The metal's electrons screen the hole, partly on its own atom, whose gain is counted in the bands within about 1 eV of the Fermi level. Holes are made only in the metal and within about 5.5 Å of it, since in so small a cell a further one and its images can pull the oxide's conduction band down to the Fermi level. The defect has the lowest form that a search found near its site, from starts that were built by rule or proposed by learned potentials. It's named as it was built, and its bonds show what it became. Only a few of the added and near atoms have a hole. Most near ones were picked for a bond to an added atom or for the largest change of their potential in our DFT code, so they aren't typical. The Fermi level sets its charge. Its own images are removed by that model too, with the static permittivity and a charge that is fitted to the far atoms' levels. Each binding energy is calculated as a difference from the same line in a gas, and put on an absolute scale by the measured Ti 2p₃/₂ at 465.4 eV in TiCl₄ (as given in Kahk, Faraday Discuss., 236, 364, 2022). A shift uses no measured value. Against measurements, this study's HSE06 values (r²SCAN's at metals) were off on average by 0.32 eV (28.4%) in 55 shifts of atoms at interfaces or defects (with the right sign in 50 of the 51 of 0.3 eV or more), 0.33 eV (12.1%) in 16 shifts between layers (with the right sign in 16 of the 16 of 0.3 eV or more) and 0.42 eV (42% of a typical shift of 1 eV) in 38 lines counted from another element's or from a metal's Fermi level. Our marks are 25% with nine right signs in ten for each of the first two groups, and 0.5 eV for the third. By those, the first misses. Without GeO₂'s values, whose miss led us to change Ge's PAW file, the first group was 0.29 eV (26.6%) off, and the first misses. 49 more measured values have no calculated one. A measured peak's assignment to a bonding is itself often inferred, and some were measured on another shell, as Ga's and Ge's 3d. As a test of the frozen core, HSE06's shifts between gas molecules were set against all-electron ΔSCF in PySCF: Ti 2p was, in one shift, 0.29 eV (7%) too large. Each value is one atom's, in one small model, and atoms of one bonding differ by a few tenths of an eV in a glass. The core is frozen but for the hole."], "members": [{"member": "TiN(111) with 5.6 more O per nm²: H in place of O (built at O146), 1.9 Å into the orthorhombic Hf₀.₅Zr₀.₅O₂ from the electrode's outer plane at interface 1: Ti128, 3.3 Å from the defect's centre, with bonds to three N and two O", "r²SCAN": -0.16, "LAK": -0.12, "PBEsol": -0.2}, {"member": "TiN(111) with 5.6 more O per nm²: H in place of O (built at O351), 1.2 Å outside the electrode's outer plane at interface 2: Ti12, bonded to the added H, with bonds to three N, two O and one H", "r²SCAN": -0.31, "LAK": -0.31, "PBEsol": -0.3}], "agreement": {"margin": 0.1, "all methods": {"on_each_member's_sign": {"agree": 2, "disagree": 0}, "on_each_pair's_order": {"agree": 0, "disagree": 0, "too_close_to_tell": 1}}, "LAK against r²SCAN": {"on_each_member's_sign": {"agree": 2, "disagree": 0}, "on_each_pair's_order": {"agree": 1, "disagree": 0}, "mean_difference": 0.02, "mean_absolute_difference_as_percent_of_the_mean_size": 8.5, "mean_absolute_difference_in_changes_between_members_as_percent_of_their_mean_size": 26.7}, "PBEsol against r²SCAN": {"on_each_member's_sign": {"agree": 2, "disagree": 0}, "on_each_pair's_order": {"agree": 0, "disagree": 0, "too_close_to_tell": 1}, "mean_difference": -0.015, "mean_absolute_difference_as_percent_of_the_mean_size": 10.6, "mean_absolute_difference_in_changes_between_members_as_percent_of_their_mean_size": 33.3}}}, {"quantity": "the change that the defect makes in an atom's O 1s binding energy, in eV", "methods_and_checks": ["XPS binding energies by ΔSCF in VASP 6.6.1, with plane waves to 420 eV and PAW potentials, in the meta-GGA r²SCAN, the meta-GGA LAK and the GGA PBEsol, each self-consistent. A binding energy is the total energy with one core electron taken from one atom, less the ground state's, with the atoms held. The valence electrons relax about the hole. The hole is spherical and has no spin, and the other core electrons are frozen, so there are no multiplets, spin–orbit splittings, satellites or widths. The structures were relaxed beforehand in our DFT code's r²SCAN. The runs have the one k-point (¼, ¼, 0), 0.2 eV of Gaussian smearing and no spin. The electron goes to the Fermi level, so the cell stays neutral. The hole's periodic images are removed by this study's own model of a Gaussian charge between grounded plates, with the oxide's calculated optical permittivity. The metal's electrons screen the hole, partly on its own atom, whose gain is counted in the bands within about 1 eV of the Fermi level. Holes are made only in the metal and within about 5.5 Å of it, since in so small a cell a further one and its images can pull the oxide's conduction band down to the Fermi level. The defect has the lowest form that a search found near its site, from starts that were built by rule or proposed by learned potentials. It's named as it was built, and its bonds show what it became. Only a few of the added and near atoms have a hole. Most near ones were picked for a bond to an added atom or for the largest change of their potential in our DFT code, so they aren't typical. The Fermi level sets its charge. Its own images are removed by that model too, with the static permittivity and a charge that is fitted to the far atoms' levels. Each binding energy is calculated as a difference from the same line in a gas, and put on an absolute scale by the measured O 1s at 539.9 eV in H₂O (as given in Huang, J. Chem. Theory Comput., 20, 7990, 2024). A shift uses no measured value. Against measurements, this study's HSE06 values (r²SCAN's at metals) were off on average by 0.32 eV (28.4%) in 55 shifts of atoms at interfaces or defects (with the right sign in 50 of the 51 of 0.3 eV or more), 0.33 eV (12.1%) in 16 shifts between layers (with the right sign in 16 of the 16 of 0.3 eV or more) and 0.42 eV (42% of a typical shift of 1 eV) in 38 lines counted from another element's or from a metal's Fermi level. Our marks are 25% with nine right signs in ten for each of the first two groups, and 0.5 eV for the third. By those, the first misses. Without GeO₂'s values, whose miss led us to change Ge's PAW file, the first group was 0.29 eV (26.6%) off, and the first misses. 49 more measured values have no calculated one. A measured peak's assignment to a bonding is itself often inferred, and some were measured on another shell, as Ga's and Ge's 3d. Of the shifts in the first two groups, O's 12 were 0.50 eV (32.1%) off. As a test of the frozen core, HSE06's shifts between gas molecules were set against all-electron ΔSCF in PySCF: O 1s was, on average over 15 shifts, 0.02 eV (1%) off. Each value is one atom's, in one small model, and atoms of one bonding differ by a few tenths of an eV in a glass. The core is frozen but for the hole."], "members": [{"member": "TiN(111) with 5.6 more O per nm²: H in place of O (built at O351), 1.2 Å outside the electrode's outer plane at interface 2: O366, 2.9 Å from the defect's centre, with bonds to three Ti and two Zr", "r²SCAN": 0.07, "LAK": 0.05, "PBEsol": 0.08}, {"member": "W(001) with 6.0 more O per nm²: H in place of O (built at O83), 1.1 Å outside the electrode's outer plane at interface 1: O85, 2.6 Å from the defect's centre, with bonds to two Zr and one W", "note": "With the defect, 6 bonds beyond the defect's own atoms have formed or broken, so the changes include a rearrangement of the stack.", "r²SCAN": 0.44, "LAK": 0.49, "PBEsol": 0.35}], "agreement": {"margin": 0.1, "all methods": {"on_each_member's_sign": {"agree": 1, "disagree": 0, "too_close_to_tell": 1}, "on_each_pair's_order": {"agree": 1, "disagree": 0}}, "LAK against r²SCAN": {"on_each_member's_sign": {"agree": 1, "disagree": 0, "too_close_to_tell": 1}, "on_each_pair's_order": {"agree": 1, "disagree": 0}, "mean_difference": 0.015, "mean_absolute_difference_as_percent_of_the_mean_size": 13.7, "mean_absolute_difference_in_changes_between_members_as_percent_of_their_mean_size": 18.9}, "PBEsol against r²SCAN": {"on_each_member's_sign": {"agree": 1, "disagree": 0, "too_close_to_tell": 1}, "on_each_pair's_order": {"agree": 1, "disagree": 0}, "mean_difference": -0.04, "mean_absolute_difference_as_percent_of_the_mean_size": 19.6, "mean_absolute_difference_in_changes_between_members_as_percent_of_their_mean_size": 27.0}}}, {"quantity": "the change that the defect makes in an atom's Zr 3d binding energy, in eV", "methods_and_checks": ["XPS binding energies by ΔSCF in VASP 6.6.1, with plane waves to 420 eV and PAW potentials, in the meta-GGA r²SCAN, the meta-GGA LAK and the GGA PBEsol, each self-consistent. A binding energy is the total energy with one core electron taken from one atom, less the ground state's, with the atoms held. The valence electrons relax about the hole. The hole is spherical and has no spin, and the other core electrons are frozen, so there are no multiplets, spin–orbit splittings, satellites or widths. The structures were relaxed beforehand in our DFT code's r²SCAN. The runs have the one k-point (¼, ¼, 0), 0.2 eV of Gaussian smearing and no spin. The electron goes to the Fermi level, so the cell stays neutral. The hole's periodic images are removed by this study's own model of a Gaussian charge between grounded plates, with the oxide's calculated optical permittivity. The metal's electrons screen the hole, partly on its own atom, whose gain is counted in the bands within about 1 eV of the Fermi level. Holes are made only in the metal and within about 5.5 Å of it, since in so small a cell a further one and its images can pull the oxide's conduction band down to the Fermi level. The defect has the lowest form that a search found near its site, from starts that were built by rule or proposed by learned potentials. It's named as it was built, and its bonds show what it became. Only a few of the added and near atoms have a hole. Most near ones were picked for a bond to an added atom or for the largest change of their potential in our DFT code, so they aren't typical. The Fermi level sets its charge. Its own images are removed by that model too, with the static permittivity and a charge that is fitted to the far atoms' levels. Each binding energy is calculated as a difference from the same line in a gas. A shift uses no measured value. Against measurements, this study's HSE06 values (r²SCAN's at metals) were off on average by 0.32 eV (28.4%) in 55 shifts of atoms at interfaces or defects (with the right sign in 50 of the 51 of 0.3 eV or more), 0.33 eV (12.1%) in 16 shifts between layers (with the right sign in 16 of the 16 of 0.3 eV or more) and 0.42 eV (42% of a typical shift of 1 eV) in 38 lines counted from another element's or from a metal's Fermi level. Our marks are 25% with nine right signs in ten for each of the first two groups, and 0.5 eV for the third. By those, the first misses. Without GeO₂'s values, whose miss led us to change Ge's PAW file, the first group was 0.29 eV (26.6%) off, and the first misses. 49 more measured values have no calculated one. A measured peak's assignment to a bonding is itself often inferred, and some were measured on another shell, as Ga's and Ge's 3d. As a test of the frozen core, HSE06's shifts between gas molecules were set against all-electron ΔSCF in PySCF: Zr 3d was, in one shift, 0.09 eV (4%) too large. Each value is one atom's, in one small model, and atoms of one bonding differ by a few tenths of an eV in a glass. The core is frozen but for the hole."], "members": [{"member": "TiN(111) with 5.6 more O per nm²: H in place of O (built at O351), 1.2 Å outside the electrode's outer plane at interface 2: Zr339, bonded to the added H, with bonds to six O and one H", "note": "In PBEsol the hole on Zr339 with the defect takes much of an electron from the metal, so its line is a well-screened state's, up to about 1 eV under the poorly screened one. In LAK and PBEsol the hole on Zr339 in the clean stack takes much of an electron from the metal, so its line is a well-screened state's, up to about 1 eV under the poorly screened one.", "PBEsol": -0.38}, {"member": "W(001) with 6.0 more O per nm²: H in place of O (built at O83), 1.1 Å outside the electrode's outer plane at interface 1: Zr95, 3.4 Å from the defect's centre, with bonds to seven O", "note": "With the defect, 6 bonds beyond the defect's own atoms have formed or broken, so the changes include a rearrangement of the stack. In r²SCAN, LAK and PBEsol the hole on Zr95 with the defect takes much of an electron from the metal, so its line is a well-screened state's, up to about 1 eV under the poorly screened one. In r²SCAN, LAK and PBEsol the hole on Zr95 in the clean stack takes much of an electron from the metal, so its line is a well-screened state's, up to about 1 eV under the poorly screened one.", "r²SCAN": 0.18, "LAK": 0.18, "PBEsol": 0.17}]}]}